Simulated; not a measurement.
{"formula": "Zr2WRu5B2", "space_group": "P4/mbm", "property": "Mössbauer parameters", "of": {"nucleus": "99Ru"}, "method": {"name": "r²SCAN", "program": "dft", "known_error": "In our tests its isomer shifts missed 11 measured ones by 0.06 mm/s on average, of a range of 1.9."}, "notes": ["The parameters are for atoms at rest. Velocities are for the γ ray of 89.4 keV. The coupling is eQVzz, for the excited level's tabulated quadrupole moment Q of +231 mb (Stone, IAEA, INDC(NDS)-0833, 2021). A site's number counts its element's sites in the structure's order.", "The isomer shift is against Ru metal, from the density at the nucleus by a straight line that is fitted to the measured shifts of 11 sites. Four of those are complex ions, which we calculated in salts of our own choice. We haven't compared this nucleus's calculated couplings with measured ones.", "Spin–orbit coupling is left out, which can move the gradients at and beside W. In our tests it moved some heavy elements' by next to nothing, and Bi's in Bi₂Se₃ by over half.", "Where the asymmetry is near 1, the signs and Vzz's axis say little."], "values": {"sites": {"Ru1": {"isomer_shift_mm_per_s": -0.12, "quadrupole_coupling_mm_per_s": 0.61, "Vzz_1e21_V_per_m2": 7.86, "asymmetry": 0.78, "Vzz_axis": "along c"}, "Ru2": {"isomer_shift_mm_per_s": -0.11, "quadrupole_coupling_mm_per_s": 0.34, "Vzz_1e21_V_per_m2": 4.45, "asymmetry": 0.85, "Vzz_axis": "along c"}}, "mean_isomer_shift_mm_per_s": -0.11}, "structure": {"cell": {"a": 9.433, "c": 3.062}, "sites": [["Zr", "4g", 0.1758, 0.6758, 0], ["W", "2a", 0, 0, 0], ["Ru", "2c", 0, 0.5, 0.5], ["Ru", "8j", 0.0705, 0.2162, 0.5], ["B", "4g", 0.3793, 0.8793, 0]], "relaxed_in": "r²SCAN", "starting_structure": "a calculated one from the Alexandria database"}, "ground_state": {"method": "r²SCAN", "program": "dft", "energy_above_hull_meV_per_atom": 0, "magnetic_order": "none"}, "notes_on_the_results": {"notes": ["By Löwdin's projections, Ru1's d orbitals hold 7.25 electrons, and dxy + dx²−y² − (dxz + dyz)/2 − dz² is +0.12, with z along the axis of Vzz; Ru2's d orbitals hold 7.27 electrons, and dxy + dx²−y² − (dxz + dyz)/2 − dz² is +0.08, with z along the axis of Vzz. These counts move charge from anions to cations, so they compare only between sites with like neighbours, and to about 0.03 electron. A positive imbalance makes Vzz more positive, but uneven p orbitals, which aren't counted, often outweigh it."]}, "run_times": {"this_property": ["r²SCAN single point with electric field gradients, 2 runs (20 atoms): 13 s (700 k-points) and 15 s (324 k-points) on 16 vCPUs.", "r²SCAN single point (20 atoms, 324 k-points): 29 s on 16 vCPUs (Intel Xeon).", "Together these used 15 vCPU-minutes."]}}